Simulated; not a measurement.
{"formula": "Y2Mo3O12", "space_group": "Pba2", "property": "orbital make-up of the electronic states", "method": {"name": "r²SCAN, with Löwdin's projections of the states", "program": "our DFT code", "known_error": "In our tests on 61 crystals, our DFT code and VASP agreed within 0.05 eV on a centre and 1 point on a share nine times in ten, but another choice of orbitals often changes a share by 10 to 60% of itself, and typically moves a centre by 0.1 eV, or by 0.3 for an early metal's d and 0.7 for a metal's p."}, "notes": ["Our DFT code projects the states on free atoms' orbitals, made orthogonal by Löwdin's method, and our own script averages over energy, so counts and shares are approximate.", "A shell's centre is the mean energy of the middle 80% of its filled states, over all its element's atoms, and its marks are the means around their 10% and 90% points. Its count includes its share of the bonds, so a formally empty shell has one too.", "What a shell has below the lowest energy that is counted, as in the 2s bands of N, O and F, is left out, so its count can be short.", "Energies are from the valence-band top, and states are counted down to −12 eV. A shell may have gaps between its marks, so its centre is a mean and needn't be a level. Weight in a distant band can pull a mark far out, and the centre too.", "The shares of the highest filled and the lowest empty state are means over any states that are degenerate with them. Those within 0.3 eV can differ, since a flatter band nearby can outweigh that state.", "The rest of the states lies in shells that aren't named, such as most elements' outer s, or in no orbital, as between the atoms. Most metals' empty p shells aren't projected on, so their neighbours' counts and shares take in part of that weight.", "The d shell of Y is wide enough to take in part of the neighbours' states, so its weight in the filled states can be too high.", "The remaining notes are on the crystal's structure and ground state.", "A real form can lie above another if it is made at high pressure or temperature. DFT can also misrank two forms, as r²SCAN puts rutile above anatase, and hcp Co above bcc.", "In a wide-gap oxide of Ti, V, Nb, Ta, Mo or W, the gap in r²SCAN is typically 0 to 15% below the measured edge of absorption, by our tests."], "caution": "The crystal's structure or ground state is in some doubt; see the notes after the results.", "values": {"filled_shells": {"Y 4d": {"electrons_per_atom": 1.1, "centre_eV": -2.78, "lower_mark_eV": -4.2, "upper_mark_eV": -1.0}, "Mo 4d": {"electrons_per_atom": 3.4, "centre_eV": -3.6, "lower_mark_eV": -4.3, "upper_mark_eV": -2.6}, "O 2p": {"electrons_per_atom": 4.8, "centre_eV": -1.9, "lower_mark_eV": -4.0, "upper_mark_eV": -0.3}}, "shares_within_0.3_eV_of_the_valence_band_top_percent": {"O 2p": 97, "Y 4d": 1, "Mo 4d": 1, "the rest": 2}, "shares_within_0.3_eV_of_the_conduction_band_bottom_percent": {"Mo 4d": 53, "O 2p": 28, "Y 4d": 15, "the rest": 4}, "shares_of_the_highest_filled_state_percent": {"O 2p": 97, "Y 4d": 1, "Mo 4d": 1, "the rest": 1}, "shares_of_the_lowest_empty_state_percent": {"Mo 4d": 53, "O 2p": 23, "Y 4d": 20, "the rest": 4}}, "structure": {"cell": {"a": 10.319, "b": 10.353, "c": 10.601}, "sites": [["Y", "4c", 0.0067, 0.1876, 0], ["Y", "4c", 0.1878, 0.5038, 0.4744], ["Mo", "4c", 0.0026, 0.7937, 0.38], ["Mo", "4c", 0.205, 0.5119, 0.0936], ["Mo", "4c", 0.2422, 0.7563, 0.7368], ["O", "4c", 0.0065, 0.3726, 0.4284], ["O", "4c", 0.0224, 0.1951, 0.2166], ["O", "4c", 0.1188, 0.1168, 0.4566], ["O", "4c", 0.1141, 0.3854, 0.0278], ["O", "4c", 0.122, 0.8291, 0.8306], ["O", "4c", 0.1279, 0.9945, 0.0476], ["O", "4c", 0.1446, 0.1807, 0.837], ["O", "4c", 0.1546, 0.665, 0.0419], ["O", "4c", 0.1589, 0.8475, 0.4185], ["O", "4c", 0.1695, 0.6421, 0.6363], ["O", "4c", 0.1823, 0.3746, 0.6427], ["O", "4c", 0.1921, 0.5105, 0.2583]], "relaxed_in": "r²SCAN", "starting_structure": "a measured one from the Crystallography Open Database"}, "ground_state": {"method": "r²SCAN", "program": "our DFT code", "energy_above_hull_meV_per_atom": 7, "magnetic_order": "none"}, "notes_on_the_results": {"notes": ["The remaining notes are on the crystal's structure and ground state.", "The crystal lies 7 meV per atom above another structure of this formula, one built by analogy with a form of Sm₂Mo₃O₁₂, in space group C2/c."]}, "run_times": {"this_property": ["Our DFT code, r²SCAN single point with density of states (68 atoms, 3×3×3 k-mesh, 6×6×6 k-mesh for the density of states): 10 min on 16 vCPUs (AMD EPYC)."]}}